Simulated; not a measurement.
{"formula": "Y2Ir3Al", "space_group": "R-3m", "property": "optical response and colour of a metal", "method": {"name": "r²SCAN", "program": "dft", "known_error": "In our tests on 21 metals, its reflectance near 633 nm missed the measured one by 4 percentage points in the median, but by 19 to 28 in copper, TiN and AuAl₂, and in an earlier test by 38 in VN."}, "notes": ["The spectrum is that of independent particles, without local fields or spin–orbit coupling. The free electrons' damping isn't calculated, but taken as 0.1 eV. The transitions between bands are smeared by 0.1 eV, and their lifetimes, which would smooth peaks and dips, are left out.", "A reflectance is a flat surface's at normal incidence, and the colour is that of its mirror reflection in daylight. They and ε are means over polarisations. The film is free-standing and has that mean ε, and the sunlight is AM1.5G. The sphere is far smaller than the wavelength, and a value for a range is a mean over photon energy.", "The lowest plasmon is taken as the first energy at which ε₁ rises through zero with an ε₂ under 2, or under 5 if that zero is sharp. The strongest peak of energy loss can lie far higher. Over 8 eV ε₁ often grazes zero, so the plasmon can be many eV wide, and another zero could have counted. Its energy hasn't been tested against measurement."], "values": {"unscreened_plasma_energy_of_free_electrons_eV": 4.17, "least_unscreened_plasma_energy_over_polarisations_eV": 3.38, "polarisation_of_plasmon_and_onset": "along c", "lowest_plasmon_eV": 14.29, "interband_onset_eV": null, "reflectance_percent": {"450 nm": 54, "550 nm": 52, "633 nm": 51, "650 nm": 52}, "permittivity_at_633_nm": {"ε1": 2.4, "ε2": 19}, "interband_ε2": {"0.5 eV": 51, "0.75 eV": 39, "1 eV": 37, "1.25 eV": 33, "1.5 eV": 25, "2 eV": 19, "3 eV": 16, "5 eV": 7.5}, "colour_CIELAB": {"L*": 77, "a*": 0, "b*": -2, "C*": 2}, "sunlight_absorbed_by_an_opaque_piece_percent": 41, "daylight_through_a_10_nm_film_percent": 22, "width_of_hyperbolic_range_eV": 0.0, "absorption_of_a_small_sphere_in_water_um2_per_um3": {"400 to 700 nm": 14, "700 to 1350 nm": 4.9}, "mean_interband_ε2_from_800_to_2500_nm": 36}, "structure": {"cell": {"a": 5.572, "c": 11.931}, "sites": [["Y", "6c", 0, 0, 0.3726], ["Ir", "9d", 0.5, 0, 0.5], ["Al", "3a", 0, 0, 0]], "relaxed_in": "r²SCAN", "starting_structure": "a calculated one from the Alexandria database"}, "ground_state": {"method": "r²SCAN", "program": "dft", "energy_above_hull_meV_per_atom": 0, "magnetic_order": "none"}, "notes_on_the_results": {"notes": ["The DFT code found the electrons' ground state again for the spectrum, with its own PAW datasets, at the structure that an earlier build had relaxed. The spectrum's ε₁ includes, at each photon energy, the part from the empty bands above those that are summed, and from the atoms' cores where their datasets allow that.", "The free electrons' plasma energy is 4.17 eV (3.4 across c and 5.4 along c). The plasmon is given for light polarised along c, where the crystal conducts best. That polarisation's ε₁ first rises through zero at 1.97 eV, but with an ε₂ of 15 that is too damped to count as a plasmon. The lowest zero that is sharp, or has little loss, is the plasmon at 14.29 eV.", "For light polarised along c, the ε₂ of the transitions between bands is already over 1 at 0.3 eV, the lowest energy that is looked at, so no onset is given. A clear window, in which it stays under 1 just above the plasmon, is looked for only where the plasmon lies under 5 eV.", "At 633 nm, by axis, ε is 3.7 + 21i across c and −0.12 + 15i along c. Depending on the polarisation, it reflects 52% across c and 49% along c, a contrast of 3 points.", "The absorption of a small sphere of it in water has no strong, clear peak between 0.5 and 5 eV, but rises to 63 μm² per μm³ by 5 eV. The sphere's plasmon needs ε₁ near −3.5 and a small ε₂.", "From 0.57 eV to 1.96 eV, ε₁ is negative for one polarisation and positive for another, and that is the widest of several such stretches. But to count as hyperbolic it has to be larger in size than ε₂ in both, and no such range is 0.05 eV wide. Within that stretch it comes nearest at 1.01 eV, where ε is 9.9 + 36i across c and −19 + 44i along c.", "ε₁ only grazes zero at the plasmon of 14.29 eV, so a small change in ε₁ would remove that crossing. At energies just above the plasmon it stays under 0.01, and it turns negative again at 14.37 eV. Its widest positive stretch after that is from 16.85 eV to the spectrum's end, at 24.00 eV."]}, "run_times": {"this_property": ["r²SCAN single point with independent-particle optics (6 atoms, 676 k-points, 59 empty bands, k·p interpolation between 338 of the k-points): 24 s on 16 vCPUs (Intel Xeon)."]}}